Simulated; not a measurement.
{"formula": "K2Tl3NpS6", "space_group": "C2/m", "property": "Bader charges", "method": {"name": "r²SCAN+rVV10, with Bader's analysis of the density", "program": "our DFT code", "known_error": "In our tests on over 100 crystals, our DFT code's and VASP's mean charges of an element differed by 0.01 e in the median, and by about 0.3 e at most, in perchlorates, where our DFT code's match a calculation with all the electrons."}, "notes": ["A Bader charge is not an oxidation state: in a salt it's usually smaller, and in an alloy it also counts how the atoms share the space.", "Our own script averages the atoms' charges, and gives any maximum of the density on a bond between two like atoms of a non-metal or metalloid to those atoms.", "The values leave out spin–orbit coupling.", "The remaining notes are on the crystal's structure and ground state.", "Without spin–orbit coupling, a narrow gap in r²SCAN+rVV10 of a compound of Sb, Te, Hg or Tl can be too wide as well as too narrow.", "With spin–orbit coupling a gap in r²SCAN+rVV10 is usually too narrow, so it needn't be nearer the real one than the gap without."], "values": {"mean_charges_e": {"K": 0.81, "Tl": 0.61, "Np": 1.97, "S": -0.9}, "mean_basin_volumes_Å3": {"K": 20.5, "Tl": 31.7, "Np": 16.8, "S": 30.3}}, "structure": {"cell": {"a": 7.552, "b": 12.926, "c": 7.268, "beta": 109.33}, "sites": [["K", "4g", 0, 0.1651, 0], ["Tl", "2c", 0, 0, 0.5], ["Tl", "4h", 0, 0.3343, 0.5], ["Np", "2b", 0, 0.5, 0], ["S", "4i", 0.3036, 0, 0.2267], ["S", "8j", 0.2056, 0.3653, 0.2091]], "relaxed_in": "r²SCAN+rVV10", "starting_structure": "a calculated one from the Alexandria database"}, "ground_state": {"method": "r²SCAN+rVV10", "program": "our DFT code", "energy_above_hull_meV_per_atom": 137, "magnetic_order": "none"}, "run_times": {"this_property": ["Our DFT code, r²SCAN+rVV10 single point with Bader charges (12 atoms, 5×5×5 k-mesh): 16 s on 16 vCPUs (Intel Xeon)."]}}